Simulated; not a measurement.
{"title": "the first reaction of F₂ near the Ge–Ge back bond of (*Ge)₂(*SiH)GeH, on Si₀.₅Ge₀.₅(100)-(2×1), with one H on each dimer atom", "sort": "an etchant's first reaction at a bond", "process": "chemical etching, by neutral molecules or atoms in a vacuum, with no ions, light or solvent", "equation": "the surface + F₂(g) → F (on a further Si48) + F (on its neighbour Ge45 and the site's own Ge52), with the surface's Ge45–Ge52 (the named bond) parted", "notation": "A star marks an atom that is bound to the rest of the solid, a dot a dangling bond, and (g) one molecule or atom in the gas.", "surface": "Si₀.₅Ge₀.₅(100)-(2×1), with one H on each dimer atom.", "molecules": ["F₂, fluorine"], "method": {"slab": "The slab was cut from the bulk crystal, with 7 atomic layers and an H-capped back. The lowest 2 layers and their H are held. For this record DFT relaxed all but the 32 held atoms of the slab's 80 (Ge₂₈Si₂₈H₂₄), in a periodic cell of 11.07 by 11.07 Å at 90° (1.22 nm²) that is 25 Å high.", "dft": "Plane-wave PAW DFT in our DFT code, with a cutoff of 570 eV (around which the plane waves fade out), a 2×2 mesh of k-points shifted from Γ by 0.5 and 0.5 of a step, Gaussian smearing of 0.01 eV and a dipole correction. Each gas is one molecule in a box, at the same cutoff. Structures were converged on r²SCAN+rVV10's own forces, to 0.03 eV/Å unless a doubt says otherwise, by our optimiser, in which a learned potential only chooses the next point. Each energy is then a single point with a search for lower electronic states, magnetic ones included. The values in HSE06-D3(BJ), rev-vdW-DF2, RPBE and ωB97M-V are such single points on r²SCAN+rVV10's structures, and not those methods' own minima or saddles. RPBE has no dispersion term, so can put a state that dispersion binds, as it does a large adsorbed molecule, far too high. VASP 6.6.1 repeated r²SCAN+rVV10's single points, with its own PAW datasets and a cutoff of 600 eV.", "search": "Paths were searched with the potential PET-MAD (PET-MAD-S 1.6, learned from r²SCAN without spin), with D3(BJ) added. From 5 choices of reacting atoms it relaxed 80 poses with the bonds half made, tried to climb from 16 of them to saddles, and drove the bonds from 10 other starts, and found 10 paths, repeats included. The choices were of these sorts: end on; side on. One of the lowest paths was then tried in DFT. A lower path, or another reaction altogether, may exist. Any barrier between the gas and the path's start wasn't searched for in DFT. Beside those counts, a second search from 40 new starts, with another learned potential, offered DFT no further path. Paths that begin after some other reaction were refused.", "zero_point_terms": "They are harmonic, from the vibrations of 10 atoms at and around the reacting bonds, with all the others held."}, "known_errors": ["Where 17 saddles from the same search were set against experiments, mostly for small molecules on silicon and metals, r²SCAN+rVV10's energy from the gas was off by 0.38 eV on average (70% of their mean size), and too low in 16. Against seven measured activation energies of eliminations from silanes, halodisilanes and germanes in the gas, r²SCAN+rVV10 with zero-point terms was off by 0.18 eV on average (8%), and missed our mark on the changes between like reactions (0.28 eV off, or about 100% of their mean size). On those molecules ωB97M-V (7%) and CCSD(T) (5%) met our marks. The highest step of one atom's removal didn't predict the measured activation energies of eight whole etches of Si and SiO₂, and missed our mark. Three of those, all by halogens or their atoms, had a stage for which no path to a stable product was found, and the other five were off by 0.8 eV on average (about 80%).", "In a random 44 steps with a whole barrier, a harder search from another seed moved that by a mean 0.04 eV (3%), and lowered no highest saddle by over 0.05 eV, but in two it found only a barrier 0.3 or 0.5 eV (5 or 48%) higher. Of eight with a partial or stray path, it lowered one by 1.05 eV (75% of those barriers' mean). Of 11 with no barrier, it gave a saddle in one. ", "Energies are electronic ones, extrapolated to no smearing, with no zero-point, thermal or entropy terms and no spin–orbit coupling. They hold for this slab and coverage, and the slab's size wasn't varied for this case.", "Only this bond was searched, so the etchant may react more easily at another. "], "doubts": ["The alloy is one random arrangement, with each layer half Ge and every dimer Si–Ge, whereas Ge gathers at a real face.", "Some of these results are doubtful; see the notes after them."], "reacting_bonds": {"mechanism_searched": "A search for the cleavage of just this bond found no path from the whole etchant and surface. So this one asked only for one F–F bond's parting beside it, and the equation tells what followed.", "how_the_search_began": "end on", "bonds_to_break": ["F81–F82"], "pairs_that_the_search_drew_together": ["Ge45–F81"]}, "outcome": "No barrier was found along this path. DFT followed it downhill to the reacted state. It starts 0.14 eV below the reactants apart, with the gas's nearest atom 2.7 Å from one of the surface's.", "values": [{"quantity": "barrier from the path's start to its end", "definition": "No saddle was found, in r²SCAN+rVV10. The other methods didn't test that.", "eV": {"r²SCAN+rVV10": 0.0}}, {"quantity": "reaction energy", "definition": "The energy of the path's end less that of the reactants apart. It's negative where the step releases energy. The product is the minimum in which this path ends, and may not be the lowest.", "eV": {"r²SCAN+rVV10": -5.19, "HSE06-D3(BJ)": -4.91, "rev-vdW-DF2": -5.0, "RPBE": -4.37, "ωB97M-V": -5.2, "r²SCAN+rVV10 in VASP": -5.18}, "agreement": "The slab's 4 methods with dispersion agree on the sign, and span 0.29 eV, or 6% of r²SCAN+rVV10's value. RPBE, without dispersion, has the same sign as r²SCAN+rVV10.", "zero_point_term_to_add_eV": {"r²SCAN+rVV10": 0.04}}], "states": {"about": "All of these are r²SCAN+rVV10's, unless a key names another method. An atom's number is its place in the cell, and a bonded neighbour is any atom within about 1.3 times the sum of the covalent radii, which at a saddle can be a mere contact. Energies count from the surface before the step, with any arriving gas far away. Stiff vibrations are the harmonic ones above 1300 cm⁻¹, of the atoms around the reacting bonds alone. Bader's charges are left out where their basins were doubtful, and on a slab with covalent bonds between like atoms, where their signs can mislead. Löwdin's are on another scale, and are too positive by the electrons that their orbitals miss, as their mean shows. A slab's gap and edges are those of the whole thin slab at its k-points, surface states and underside included, so they aren't the material's own. Those points omit Γ, so they can overstate even the slab's gap, and serve only to compare states. Where a molecule has no bound empty level, its LUMO is a state of its box. The dipole is the whole cell's, and is positive where its positive end is on top.", "in_order": [{"state": "the surface before the step", "is": "a minimum", "stiff_vibrations_per_cm": [2055, 2161], "bonded_neighbours_Å": {"Ge45": "Si53 2.39, Si37 2.40, Si40 2.44, Ge52 2.45"}, "loewdin_charges_e": {"Ge45": -0.07, "mean of all atoms": 0.03}, "gap_eV": {"r²SCAN+rVV10": 1.68, "HSE06-D3(BJ)": 2.07}, "band_edges_from_the_vacuum_eV": {"r²SCAN+rVV10": {"highest_filled": -5.06, "lowest_empty": -3.38}, "HSE06-D3(BJ)": {"highest_filled": -5.27, "lowest_empty": -3.2}}, "dipole_e_Å": 0.01}, {"state": "the arriving gas", "is": "a molecule of F₂", "lengths_Å": {"F81–F82": 1.4}, "bonded_neighbours_Å": {"F81": "F82 1.40", "F82": "F81 1.40"}, "loewdin_charges_e": {"F81": 0.02, "F82": 0.02, "mean of all atoms": 0.02}, "homo_lumo_gap_eV": {"r²SCAN+rVV10": 4.73, "HSE06-D3(BJ)": 7.19}}, {"state": "the path's start", "is": "no minimum, but the point from which DFT's free relaxation began, as the potential's search placed it", "energy_eV": -0.14, "lengths_Å": {"F81–F82": 1.47, "Ge45–F81": 4.29}}, {"state": "the path's end", "is": "a minimum", "energy_eV": -5.19, "lengths_Å": {"F81–F82": 2.72, "Ge45–F81": 1.99}, "stiff_vibrations_per_cm": [2076, 2186], "bonded_neighbours_Å": {"Ge45": "F81 1.99, Si53 2.37, Si37 2.39, Si40 2.42", "F81": "Ge52 1.87, Ge45 1.99", "F82": "Si48 1.69"}, "loewdin_charges_e": {"Ge45": 0.35, "F81": -0.41, "F82": -0.53, "mean of all atoms": 0.03}, "gap_eV": {"r²SCAN+rVV10": 1.32, "HSE06-D3(BJ)": 1.73}, "dipole_e_Å": -0.03, "other_bonds_since_the_reactants": "Si48–F82 and Ge52–F81 formed, and Ge45–Ge52 parted"}]}, "structures": {"about": "Positions in Å of the reacting groups and the atoms that hold them, with the vacuum along +z. The minima and saddles are r²SCAN+rVV10's. The slab is periodic in its plane, so two bonded atoms may be printed a cell apart.", "the path's start": "Si37 8.28 5.54 12.36; Si40 11.11 2.76 12.59; Ge45 9.64 4.24 13.86; Si48 12.53 1.29 13.83; Ge52 7.79 3.32 15.18; Si53 10.53 6.05 15.15; F81 10.60 2.90 17.82; F82 11.75 2.84 18.73", "the path's end": "Si37 8.20 5.53 12.37; Si40 11.20 2.71 12.53; Ge45 9.89 4.42 13.63; Si48 12.33 1.50 14.28; Ge52 7.21 3.16 15.47; Si53 10.61 6.14 15.10; F81 9.03 3.54 15.18; F82 11.50 2.44 15.41"}, "notes_on_the_results": {"doubts": ["By the path's end, Ge45–Ge52 parted too. The search didn't ask for that, and the energies include it."]}, "run_times": ["search for the step's paths with the learned potential PET-MAD and D3(BJ), 2 runs (82 atoms): 512 to 5,603 s each on 16 vCPUs (AMD EPYC, Intel Xeon).", "starts for a second search with the learned potential PET-MAD and D3(BJ), 2 runs (82 atoms): 215 to 444 s each on 8 vCPUs (AMD EPYC, Intel Xeon).", "searches for saddles and their ends with a learned potential, and not DFT, 2 runs (82 atoms): 84 to 103 s each on one shared H100.", "search for the lowest product with the learned potential PET-MAD and D3(BJ) (82 atoms): 187 s on 16 vCPUs (AMD EPYC).", "r²SCAN+rVV10 relaxation in our DFT code, with the learned potential PET-MAD choosing the steps, 5 runs (80 to 82 atoms): 38 to 226 s each on 16 vCPUs (AMD EPYC, AMD EPYC 9755, Intel Xeon).", "r²SCAN+rVV10 single point in our DFT code, with a search for lower electronic states, 7 runs (80 to 82 atoms): 77 to 396 s each on 16 vCPUs (AMD EPYC, AMD EPYC 9755, Intel Xeon).", "r²SCAN+rVV10 relaxation of a molecule in our DFT code, with the learned potential PET-MAD choosing the steps (2 atoms): 16 s on 8 vCPUs (AMD EPYC).", "r²SCAN+rVV10 single point of a molecule in our DFT code, with a search for lower electronic states (2 atoms): 18 s on 8 vCPUs (AMD EPYC).", "rev-vdW-DF2 single point of a molecule in our DFT code, with a search for lower electronic states (2 atoms): 8 s on 8 vCPUs (AMD EPYC).", "RPBE single point of a molecule in our DFT code, with a search for lower electronic states (2 atoms): 5 s on 8 vCPUs (AMD EPYC).", "HSE06-D3(BJ) single point of a molecule in our DFT code, with a search for lower electronic states (2 atoms): 14 s on 8 vCPUs (AMD EPYC).", "ωB97M-V single point of a molecule in our DFT code, with a search for lower electronic states (2 atoms): 33 s on 8 vCPUs (AMD EPYC).", "rev-vdW-DF2 single point in our DFT code, with a search for lower electronic states, 4 runs (80 to 82 atoms): 45 to 127 s each on 16 vCPUs (AMD EPYC, AMD EPYC 9755, Intel Xeon, Intel Xeon 6975P-C).", "RPBE single point in our DFT code, with a search for lower electronic states, 4 runs (80 to 82 atoms): 48 to 137 s each on 16 vCPUs (AMD EPYC, AMD EPYC 9755, Intel Xeon).", "HSE06-D3(BJ) single point in our DFT code, with a search for lower electronic states, 2 runs (80 to 82 atoms): 21 to 22 s each on one H200.", "ωB97M-V single point in our DFT code, with a search for lower electronic states, 2 runs (80 to 82 atoms): 58 to 64 s each on one H100.", "ωB97M-V single point in our DFT code, with a search for lower electronic states (82 atoms): 51 s on one H200.", "r²SCAN+rVV10 force constants by finite differences in our DFT code, 4 runs (80 to 82 atoms): 893 to 1,429 s each on 16 vCPUs (AMD EPYC 9755, Intel Xeon 6975P-C).", "r²SCAN+rVV10 force constants by finite differences in our DFT code (2 atoms): 20 s on 8 vCPUs (AMD EPYC).", "r²SCAN+rVV10 search for saddles and their ends in our DFT code, with the learned potential PET-MAD choosing the steps (82 atoms): 1,278 s on 16 vCPUs (Intel Xeon).", "HSE06-D3(BJ) single point in our DFT code, with a search for lower electronic states (82 atoms): 888 s on 16 vCPUs (Intel Xeon).", "ωB97M-V single point in our DFT code, with a search for lower electronic states (82 atoms): 4,334 s on 16 vCPUs (Intel Xeon).", "search for open lines to the bond with the learned potential PET-MAD and D3(BJ) (82 atoms): 381 s on 16 vCPUs (AMD EPYC).", "search for an intact product with the learned potential PET-MAD and D3(BJ) (82 atoms): 262 s on 16 vCPUs (AMD EPYC).", "HSE06-D3(BJ) single point in our DFT code, with a search for lower electronic states (82 atoms): 20 s on one H100."]}